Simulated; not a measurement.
{"formula": "BaWO4", "space_group": "I4_1/a", "property": "relaxed structure and ground state", "method": {"name": "vdW-DF-cx", "program": "VASP 6.6.1", "in_general": "The crystal is relaxed with density functional theory in VASP, a plane-wave PAW code, using vdW-DF-cx, a nonlocal van der Waals functional, with spin. DFT starts from a learned potential's guess (PET-MAD or PET-OMat) where that lies near the starting structure, and from the starting structure too where the guess goes far. A few collinear magnetic orders are tried wherever a moment survives, and the relaxation keeps the starting symmetry unless such an order lowers it. All this is at 0 K, for perfectly ordered crystals, without zero-point energy, spin–orbit coupling or a Hubbard U. VASP gives the energies, forces and stresses, and our own optimiser moves the atoms and the cell, with the stress corrected for the finite cutoff."}, "structure": {"origin_choice": 2, "cell": {"a": 5.615, "c": 12.618}, "sites": [["Ba", "4a", 0, 0.25, 0.125], ["W", "4b", 0, 0.25, 0.625], ["O", "16f", 0.1278, 0.018, 0.7044]], "relaxed_in": "vdW-DF-cx", "starting_structure": "a calculated one from the Materials Project", "before_relaxation": {"space_group": "I4_1/a", "origin_choice": 2, "cell": {"a": 5.667, "c": 12.739}, "sites": [["Ba", "4a", 0, 0.25, 0.125], ["W", "4b", 0, 0.25, 0.625], ["O", "16f", 0.1255, 0.0193, 0.7036]]}}, "values": {"volume_Å3_per_atom": 16.57, "density_g_per_cm3": 6.43, "formation_energy_eV_per_atom": -2.744, "band_gap_eV": 4.7, "least_direct_gap_eV": 4.73, "magnetic_order": "none"}, "notes_on_the_results": {"notes": ["Relaxed BaWO₄: space group I4_1/a, 12 atoms in the primitive cell, 16.57 Å³ per atom, 6.43 g/cm³", "Neighbours: Ba has 8 O (4 at 2.72 and 4 at 2.76 Å) [BaO₈ triangular dodecahedron]. W has 4 O at 1.79 Å [WO₄ tetrahedron]. O has 1 W at 1.79 Å and 2 Ba at 2.72 and 2.76 Å. The shortest Ba–W distance is 3.97 Å.", "Formation energy: −2.744 eV per atom, from bcc Ba (space group Im-3m), bcc W (space group Im-3m) and O₂ molecules.", "Magnetism: no moments survive from a start with parallel spins.", "Band gap (vdW-DF-cx): 4.70 eV, indirect, from Γ to the zone-boundary point k = (0, 0, 1). The least direct gap is 4.73 eV, at Γ. Here k is in the reciprocal axes of the conventional cell."]}, "run_times": {"this_calculation": ["VASP, vdW-DF-cx single point, 2 runs (12 atoms): 74 s (32 k-points, spin-polarised, light settings) and 1.7 min (128 k-points) on 16 vCPUs (AMD EPYC).", "The learned potential PET-OMat, finite-difference Hessian to precondition DFT's relaxation (12 atoms): 9 s on 4 vCPUs (AMD EPYC).", "VASP, vdW-DF-cx relaxation (12 atoms, 32 k-points, 5 steps): 4.0 min on 16 vCPUs (Intel Xeon).", "VASP, vdW-DF-cx single point with band energies (12 atoms, 4×4×4 k-mesh, bands at 50 k-points): 2.3 min on 16 vCPUs (AMD EPYC).", "Together these used 2.5 vCPU-hours."]}}